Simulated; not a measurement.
{"formula": "SnS2", "space_group": "P-3m1", "property": "permittivity and refractive index", "units": {}, "notes": ["The starting structure is a measured one from the Crystallography Open Database, with 3 atoms in the primitive cell.", "A method without structure_from relaxed the crystal itself. Its time sums all of its runs on this crystal, with any search of magnetic orders. A method with structure_from starts from that ground state, whose runs its time leaves out, and so does one with relaxed_again_from, which then relaxes the crystal by its own method. Runs on elements and free atoms, which many crystals share, are mostly left out too. Machines differ, so like runs' times can differ severalfold. K-points are counted before symmetry."], "caution": "Some of these results are doubtful; see the notes after them.", "calculated": {"the local density approximation": [{"method": "LDA", "program": "our DFT code", "structure_from": "LDA", "calculation": "the dielectric response", "qualified_as": {"refractive index": "of the electrons alone, at long wavelengths", "birefringence": "of the electrons alone, at long wavelengths; in size"}, "caution": "Some of these results are doubtful; see the notes after them.", "values": {"static permittivity": 16.1, "electronic permittivity": 8.92, "refractive index": 2.99, "birefringence": 0.262}, "details": {"static permittivity": "a mean over directions, with 19.9 along a and 8.59 along c of the calculated P-3m1 cell", "electronic permittivity": "a mean over directions, with 9.43 along a and 7.89 along c of the calculated P-3m1 cell", "refractive index": "a mean over directions, with 3.07 along a and 2.81 along c of the calculated P-3m1 cell"}, "vCPU_hours": 0.098, "longest_run": "Our DFT code, LDA DFPT Γ-point phonons, permittivity and Born charges with their ground state (3 atoms, 288 k-points, 1,920-point non-uniform k-mesh for the field's response in a reduced basis): 88 s on 4 vCPUs (Intel Xeon)"}], "GGAs": [{"method": "BLYP", "program": "our DFT code", "structure_from": "BLYP", "calculation": "the dielectric response", "qualified_as": {"refractive index": "of the electrons alone, at long wavelengths", "birefringence": "of the electrons alone, at long wavelengths; in size"}, "caution": "Some of these results are doubtful; see the notes after them.", "values": {"static permittivity": 8.94, "electronic permittivity": 4.08, "refractive index": 2.02, "birefringence": 0.943}, "details": {"static permittivity": "a mean over directions, with 12.5 along a and 1.84 along c of the calculated P-3m1 cell", "electronic permittivity": "a mean over directions, with 5.23 along a and 1.8 along c of the calculated P-3m1 cell", "refractive index": "a mean over directions, with 2.29 along a and 1.34 along c of the calculated P-3m1 cell"}, "vCPU_hours": 0.21, "longest_run": "Our DFT code, BLYP DFPT Γ-point phonons, permittivity and Born charges with their ground state (3 atoms, 144 k-points, 896-point k-mesh for the field's response in a reduced basis): 3.2 min on 4 vCPUs (Intel Xeon)"}, {"method": "PBE", "program": "our DFT code", "structure_from": "PBE", "calculation": "the dielectric response", "qualified_as": {"refractive index": "of the electrons alone, at long wavelengths", "birefringence": "of the electrons alone, at long wavelengths; in size"}, "caution": "Some of these results are doubtful; see the notes after them.", "values": {"static permittivity": 12.0, "electronic permittivity": 5.85, "refractive index": 2.42, "birefringence": 0.867}, "details": {"static permittivity": "a mean over directions, with 16.3 along a and 3.42 along c of the calculated P-3m1 cell", "electronic permittivity": "a mean over directions, with 7.15 along a and 3.26 along c of the calculated P-3m1 cell", "refractive index": "a mean over directions, with 2.67 along a and 1.81 along c of the calculated P-3m1 cell"}, "vCPU_hours": 0.11, "longest_run": "Our DFT code, PBE DFPT Γ-point phonons, permittivity and Born charges with their ground state (3 atoms, 243 k-points, 400-point k-mesh for the field's response in a reduced basis): 98 s on 4 vCPUs (Intel Xeon)"}, {"method": "PBEsol", "program": "our DFT code", "structure_from": "PBEsol", "calculation": "the dielectric response", "qualified_as": {"refractive index": "of the electrons alone, at long wavelengths", "birefringence": "of the electrons alone, at long wavelengths; in size"}, "values": {"static permittivity": 14.1, "electronic permittivity": 7.45, "refractive index": 2.73, "birefringence": 0.543}, "details": {"static permittivity": "a mean over directions, with 18.1 along a and 5.95 along c of the calculated P-3m1 cell", "electronic permittivity": "a mean over directions, with 8.4 along a and 5.55 along c of the calculated P-3m1 cell", "refractive index": "a mean over directions, with 2.9 along a and 2.36 along c of the calculated P-3m1 cell"}, "vCPU_hours": 0.034, "longest_run": "Our DFT code, PBEsol DFPT Γ-point phonons, permittivity and Born charges with their ground state (3 atoms, 243 k-points, 400-point k-mesh for the field's response in a reduced basis): 31 s on 4 vCPUs (Intel Xeon)"}, {"method": "PBEsol", "program": "our DFT code", "structure_from": "r²SCAN+rVV10", "calculation": "the electrons' response", "qualified_as": {"electronic permittivity": "on the structure from r²SCAN+rVV10", "refractive index": "on the structure from r²SCAN+rVV10, of the electrons alone, at long wavelengths", "birefringence": "on the structure from r²SCAN+rVV10, of the electrons alone, at long wavelengths; in size"}, "values": {"electronic permittivity": 7.68, "refractive index": 2.77, "birefringence": 0.485}, "details": {"electronic permittivity": "a mean over directions, with 8.55 along a and 5.95 along c of the calculated P-3m1 cell", "refractive index": "a mean over directions, with 2.92 along a and 2.44 along c of the calculated P-3m1 cell"}, "vCPU_hours": 0.083, "longest_run": "Our DFT code, PBEsol DFPT permittivity and Born charges with their ground state (3 atoms, 243 k-points, 400-point k-mesh for the field's response in a reduced basis): 74 s on 4 vCPUs (Intel Xeon)"}, {"method": "revPBE", "program": "our DFT code", "structure_from": "revPBE", "calculation": "the dielectric response", "qualified_as": {"refractive index": "of the electrons alone, at long wavelengths", "birefringence": "of the electrons alone, at long wavelengths; in size"}, "caution": "Some of these results are doubtful; see the notes after them.", "values": {"static permittivity": 9.9, "electronic permittivity": 4.69, "refractive index": 2.17, "birefringence": 0.936}, "details": {"static permittivity": "a mean over directions, with 13.7 along a and 2.31 along c of the calculated P-3m1 cell", "electronic permittivity": "a mean over directions, with 5.92 along a and 2.24 along c of the calculated P-3m1 cell", "refractive index": "a mean over directions, with 2.43 along a and 1.5 along c of the calculated P-3m1 cell"}, "vCPU_hours": 0.11, "longest_run": "Our DFT code, revPBE DFPT Γ-point phonons, permittivity and Born charges with their ground state (3 atoms, 196 k-points, 256-point k-mesh for the field's response in a reduced basis): 99 s on 4 vCPUs (Intel Xeon)"}, {"method": "RPBE", "program": "our DFT code", "structure_from": "RPBE", "calculation": "the dielectric response", "qualified_as": {"refractive index": "of the electrons alone, at long wavelengths", "birefringence": "of the electrons alone, at long wavelengths; in size"}, "caution": "Some of these results are doubtful; see the notes after them.", "values": {"static permittivity": 10.9, "electronic permittivity": 5.11, "refractive index": 2.26, "birefringence": 0.927}, "details": {"static permittivity": "a mean over directions, with 15.1 along a and 2.65 along c of the calculated P-3m1 cell", "electronic permittivity": "a mean over directions, with 6.38 along a and 2.56 along c of the calculated P-3m1 cell", "refractive index": "a mean over directions, with 2.53 along a and 1.6 along c of the calculated P-3m1 cell"}, "vCPU_hours": 0.037, "longest_run": "Our DFT code, RPBE DFPT Γ-point phonons, permittivity and Born charges with their ground state (3 atoms, 196 k-points, 256-point k-mesh for the field's response in a reduced basis): 33 s on 4 vCPUs (Intel Xeon)"}], "GGAs with dispersion forces": [{"method": "PBE+D3", "program": "our DFT code", "structure_from": "PBE+D3", "calculation": "the dielectric response", "qualified_as": {"refractive index": "of the electrons alone, at long wavelengths", "birefringence": "of the electrons alone, at long wavelengths; in size"}, "caution": "Some of these results are doubtful; see the notes after them.", "values": {"static permittivity": 15.4, "electronic permittivity": 8.12, "refractive index": 2.85, "birefringence": 0.36}, "details": {"static permittivity": "a mean over directions, with 19.4 along a and 7.39 along c of the calculated P-3m1 cell", "electronic permittivity": "a mean over directions, with 8.79 along a and 6.79 along c of the calculated P-3m1 cell", "refractive index": "a mean over directions, with 2.96 along a and 2.61 along c of the calculated P-3m1 cell"}, "vCPU_hours": 0.061, "longest_run": "Our DFT code, PBE+D3 DFPT Γ-point phonons, permittivity and Born charges with their ground state (3 atoms, 288 k-points, 1,120-point non-uniform k-mesh for the field's response in a reduced basis): 55 s on 4 vCPUs (Intel Xeon)"}, {"method": "revPBE+D3", "program": "our DFT code", "structure_from": "revPBE+D3", "calculation": "the dielectric response", "qualified_as": {"refractive index": "of the electrons alone, at long wavelengths", "birefringence": "of the electrons alone, at long wavelengths; in size"}, "caution": "Some of these results are doubtful; see the notes after them.", "values": {"static permittivity": 15.9, "electronic permittivity": 8.63, "refractive index": 2.94, "birefringence": 0.22}, "details": {"static permittivity": "a mean over directions, with 19.6 along a and 8.56 along c of the calculated P-3m1 cell", "electronic permittivity": "a mean over directions, with 9.05 along a and 7.78 along c of the calculated P-3m1 cell", "refractive index": "a mean over directions, with 3.01 along a and 2.79 along c of the calculated P-3m1 cell"}, "vCPU_hours": 0.063, "longest_run": "Our DFT code, revPBE+D3 DFPT Γ-point phonons, permittivity and Born charges with their ground state (3 atoms, 288 k-points, 1,120-point k-mesh for the field's response in a reduced basis): 57 s on 4 vCPUs (Intel Xeon)"}], "meta-GGAs": [{"method": "r²SCAN", "program": "our DFT code", "structure_from": "r²SCAN+rVV10", "calculation": "the dielectric response", "qualified_as": {"refractive index": "of the electrons alone, at long wavelengths", "birefringence": "of the electrons alone, at long wavelengths; in size"}, "values": {"electronic permittivity": 6.72, "refractive index": 2.59, "birefringence": 0.462}, "details": {"electronic permittivity": "a mean over directions, with 7.49 along a and 5.18 along c of the calculated P-3m1 cell", "refractive index": "a mean over directions, with 2.74 along a and 2.28 along c of the calculated P-3m1 cell"}, "vCPU_hours": 0.06, "longest_run": "Our DFT code, r²SCAN DFPT permittivity and Born charges with their ground state (3 atoms, 243 k-points, 400-point k-mesh for the field's response in a reduced basis): 28 s on 4 vCPUs (AMD EPYC 9R45)", "time_is_shared_with": ["r²SCAN+rVV10"]}, {"method": "r²SCAN", "program": "our DFT code", "structure_from": "r²SCAN", "calculation": "the dielectric response", "qualified_as": {"refractive index": "of the electrons alone, at long wavelengths", "birefringence": "of the electrons alone, at long wavelengths; in size"}, "values": {"static permittivity": 12.3, "electronic permittivity": 6.13, "refractive index": 2.48, "birefringence": 0.602}, "details": {"static permittivity": "a mean over directions, with 16.2 along a and 4.55 along c of the calculated P-3m1 cell", "electronic permittivity": "a mean over directions, with 7.08 along a and 4.24 along c of the calculated P-3m1 cell", "refractive index": "a mean over directions, with 2.66 along a and 2.06 along c of the calculated P-3m1 cell"}, "vCPU_hours": 0.097, "longest_run": "Our DFT code, r²SCAN DFPT Γ-point phonons, permittivity and Born charges with their ground state (3 atoms, 243 k-points, 400-point k-mesh for the field's response in a reduced basis): 87 s on 4 vCPUs (Intel Xeon)"}, {"method": "r²SCAN", "program": "our DFT code", "structure_from": "r²SCAN+D4", "calculation": "the dielectric response", "qualified_as": {"refractive index": "of the electrons alone, at long wavelengths", "birefringence": "of the electrons alone, at long wavelengths; in size"}, "values": {"electronic permittivity": 6.61, "refractive index": 2.57, "birefringence": 0.486}, "details": {"electronic permittivity": "a mean over directions, with 7.41 along a and 5 along c of the calculated P-3m1 cell", "refractive index": "a mean over directions, with 2.72 along a and 2.24 along c of the calculated P-3m1 cell"}, "vCPU_hours": 0.13, "longest_run": "Our DFT code, r²SCAN DFPT permittivity and Born charges with their ground state (3 atoms, 243 k-points, 400-point k-mesh for the field's response in a reduced basis): 62 s on 4 vCPUs (Intel Xeon)", "time_is_shared_with": ["r²SCAN+D4"]}, {"method": "r²SCAN with spin–orbit coupling, by independent particles and with the shift to HSE06's gap", "program": "our DFT code", "structure_from": "r²SCAN+rVV10", "calculation": "an absorption spectrum with spin–orbit coupling", "qualified_as": {"electronic permittivity": "a mean over directions"}, "values": {"electronic permittivity": 6.95}, "vCPU_hours": 2.6, "longest_run": "Our DFT code, r²SCAN+SOC single point with independent-particle optics (3 atoms, 288 k-points, 62,208-point k-mesh for the optics, 28 empty bands): 7.7 min on 16 vCPUs (AMD EPYC)", "time_is_shared_with": ["r²SCAN with spin–orbit coupling, by independent particles and with the shift to HSE06's gap, at 589 nm", "r²SCAN with spin–orbit coupling, by independent particles and with the shift to HSE06's gap, at long wavelengths"]}, {"method": "r²SCAN with spin–orbit coupling, by independent particles and with the shift to HSE06's gap, at 589 nm", "program": "our DFT code", "structure_from": "r²SCAN+rVV10", "calculation": "an absorption spectrum with spin–orbit coupling", "qualified_as": {"refractive index": "a mean over directions", "birefringence": "in size"}, "values": {"refractive index": 2.83, "birefringence": 0.108}, "vCPU_hours": 2.6, "longest_run": "Our DFT code, r²SCAN+SOC single point with independent-particle optics (3 atoms, 288 k-points, 62,208-point k-mesh for the optics, 28 empty bands): 7.7 min on 16 vCPUs (AMD EPYC)", "time_is_shared_with": ["r²SCAN with spin–orbit coupling, by independent particles and with the shift to HSE06's gap", "r²SCAN with spin–orbit coupling, by independent particles and with the shift to HSE06's gap, at long wavelengths"]}, {"method": "r²SCAN with spin–orbit coupling, by independent particles and with the shift to HSE06's gap, at long wavelengths", "program": "our DFT code", "structure_from": "r²SCAN+rVV10", "calculation": "an absorption spectrum with spin–orbit coupling", "qualified_as": {"refractive index": "a mean over directions", "birefringence": "in size"}, "values": {"refractive index": 2.64, "birefringence": 0.124}, "vCPU_hours": 2.6, "longest_run": "Our DFT code, r²SCAN+SOC single point with independent-particle optics (3 atoms, 288 k-points, 62,208-point k-mesh for the optics, 28 empty bands): 7.7 min on 16 vCPUs (AMD EPYC)", "time_is_shared_with": ["r²SCAN with spin–orbit coupling, by independent particles and with the shift to HSE06's gap", "r²SCAN with spin–orbit coupling, by independent particles and with the shift to HSE06's gap, at 589 nm"]}, {"method": "r²SCAN+D3", "program": "our DFT code", "structure_from": "r²SCAN+D3", "calculation": "the dielectric response", "qualified_as": {"refractive index": "of the electrons alone, at long wavelengths", "birefringence": "of the electrons alone, at long wavelengths; in size"}, "caution": "Some of these results are doubtful; see the notes after them.", "values": {"static permittivity": 13.1, "electronic permittivity": 6.72, "refractive index": 2.59, "birefringence": 0.459}, "details": {"static permittivity": "a mean over directions, with 16.8 along a and 5.65 along c of the calculated P-3m1 cell", "electronic permittivity": "a mean over directions, with 7.49 along a and 5.19 along c of the calculated P-3m1 cell", "refractive index": "a mean over directions, with 2.74 along a and 2.28 along c of the calculated P-3m1 cell"}, "vCPU_hours": 0.077, "longest_run": "Our DFT code, r²SCAN+D3 DFPT Γ-point phonons, permittivity and Born charges with their ground state (3 atoms, 243 k-points, 400-point k-mesh for the field's response in a reduced basis): 69 s on 4 vCPUs (Intel Xeon)"}, {"method": "r²SCAN+D4", "program": "our DFT code", "structure_from": "r²SCAN+D4", "calculation": "the dielectric response", "values": {"static permittivity": 13.0}, "details": {"static permittivity": "a mean over directions, with 16.7 along a and 5.44 along c of the calculated P-3m1 cell"}, "vCPU_hours": 0.13, "longest_run": "Our DFT code, r²SCAN DFPT permittivity and Born charges with their ground state (3 atoms, 243 k-points, 400-point k-mesh for the field's response in a reduced basis): 62 s on 4 vCPUs (Intel Xeon)", "time_is_shared_with": ["r²SCAN"]}, {"method": "r²SCAN+rVV10", "program": "our DFT code", "structure_from": "r²SCAN+rVV10", "calculation": "the dielectric response", "values": {"static permittivity": 13.1}, "details": {"static permittivity": "a mean over directions, with 16.9 along a and 5.64 along c of the calculated P-3m1 cell"}, "vCPU_hours": 0.06, "longest_run": "Our DFT code, r²SCAN DFPT permittivity and Born charges with their ground state (3 atoms, 243 k-points, 400-point k-mesh for the field's response in a reduced basis): 28 s on 4 vCPUs (AMD EPYC 9R45)", "time_is_shared_with": ["r²SCAN"]}, {"method": "r²SCAN+rVV10", "program": "VASP 6.6.1", "structure_from": "r²SCAN+rVV10", "calculation": "the dielectric response", "qualified_as": {"refractive index": "of the electrons alone, at long wavelengths", "birefringence": "of the electrons alone, at long wavelengths; in size"}, "notes": ["VASP calculated the response to a field from finite fields, and the vibrations at Γ from displacements in r²SCAN+rVV10, for the crystal as our DFT code relaxed it."], "values": {"static permittivity": 13.1, "electronic permittivity": 6.74, "refractive index": 2.6, "birefringence": 0.452}, "details": {"static permittivity": "a mean over directions, with 16.9 along a and 5.69 along c of the calculated P-3m1 cell", "electronic permittivity": "a mean over directions, with 7.49 along a and 5.22 along c of the calculated P-3m1 cell", "refractive index": "a mean over directions, with 2.74 along a and 2.29 along c of the calculated P-3m1 cell"}}, {"method": "r²SCAN+rVV10 with independent particles and r²SCAN+rVV10's gap", "program": "our DFT code", "structure_from": "r²SCAN+rVV10", "calculation": "an absorption spectrum", "qualified_as": {"electronic permittivity": "a mean over directions"}, "values": {"electronic permittivity": 7.57}, "vCPU_hours": 0.018, "longest_run": "Our DFT code, r²SCAN+rVV10 single point with independent-particle optics (3 atoms, 288 k-points, 14 empty bands): 12 s on 4 vCPUs (Intel Xeon)", "time_is_shared_with": ["r²SCAN+rVV10 with independent particles and r²SCAN+rVV10's gap, at 589 nm", "r²SCAN+rVV10 with independent particles and r²SCAN+rVV10's gap, at long wavelengths"]}, {"method": "r²SCAN+rVV10 with independent particles and r²SCAN+rVV10's gap, at 589 nm", "program": "our DFT code", "structure_from": "r²SCAN+rVV10", "calculation": "an absorption spectrum", "qualified_as": {"refractive index": "a mean over directions", "birefringence": "in size"}, "values": {"refractive index": 3.09, "birefringence": 0.0395}, "vCPU_hours": 0.018, "longest_run": "Our DFT code, r²SCAN+rVV10 single point with independent-particle optics (3 atoms, 288 k-points, 14 empty bands): 12 s on 4 vCPUs (Intel Xeon)", "time_is_shared_with": ["r²SCAN+rVV10 with independent particles and r²SCAN+rVV10's gap", "r²SCAN+rVV10 with independent particles and r²SCAN+rVV10's gap, at long wavelengths"]}, {"method": "r²SCAN+rVV10 with independent particles and r²SCAN+rVV10's gap, at long wavelengths", "program": "our DFT code", "structure_from": "r²SCAN+rVV10", "calculation": "an absorption spectrum", "qualified_as": {"refractive index": "a mean over directions", "birefringence": "in size"}, "values": {"refractive index": 2.75, "birefringence": 0.128}, "vCPU_hours": 0.018, "longest_run": "Our DFT code, r²SCAN+rVV10 single point with independent-particle optics (3 atoms, 288 k-points, 14 empty bands): 12 s on 4 vCPUs (Intel Xeon)", "time_is_shared_with": ["r²SCAN+rVV10 with independent particles and r²SCAN+rVV10's gap", "r²SCAN+rVV10 with independent particles and r²SCAN+rVV10's gap, at 589 nm"]}], "hybrid functionals": [{"method": "B3LYP", "program": "our DFT code", "structure_from": "B3LYP", "calculation": "the dielectric response", "qualified_as": {"refractive index": "of the electrons alone, at long wavelengths", "birefringence": "of the electrons alone, at long wavelengths; in size"}, "caution": "Some of these results are doubtful; see the notes after them.", "values": {"static permittivity": 9.47, "electronic permittivity": 4.2, "refractive index": 2.05, "birefringence": 0.833}, "details": {"static permittivity": "a mean over directions, with 13.1 along a and 2.19 along c of the calculated P-3m1 cell", "electronic permittivity": "a mean over directions, with 5.24 along a and 2.12 along c of the calculated P-3m1 cell", "refractive index": "a mean over directions, with 2.29 along a and 1.45 along c of the calculated P-3m1 cell"}, "vCPU_hours": 0.84, "longest_run": "Our DFT code, B3LYP DFPT Γ-point phonons with their ground state (3 atoms, 144 k-points): 1.9 min on 16 vCPUs (Intel Xeon)", "notes_on_the_results": {"notes": ["The field's k-mesh was a little too coarse. So the response is corrected by two thirds of the change that r²SCAN shows from that mesh to a converged one, since HSE06's electronic permittivity changed by about that share in our tests."]}}, {"method": "HSE06", "program": "our DFT code", "structure_from": "HSE06", "calculation": "the dielectric response", "qualified_as": {"refractive index": "of the electrons alone, at long wavelengths", "birefringence": "of the electrons alone, at long wavelengths; in size"}, "values": {"static permittivity": 11.0, "electronic permittivity": 5.27, "refractive index": 2.3, "birefringence": 0.719}, "details": {"static permittivity": "a mean over directions, with 14.8 along a and 3.41 along c of the calculated P-3m1 cell", "electronic permittivity": "a mean over directions, with 6.3 along a and 3.21 along c of the calculated P-3m1 cell", "refractive index": "a mean over directions, with 2.51 along a and 1.79 along c of the calculated P-3m1 cell"}, "vCPU_hours": 1.4, "longest_run": "Our DFT code, HSE06 DFPT permittivity and Born charges with their ground state (3 atoms, 75 k-points, 864-point k-mesh for the field's response in a reduced basis, 32-point k-mesh for the exact exchange in that response): 3.1 min on 16 vCPUs (Intel Xeon)"}, {"method": "HSE06", "program": "our DFT code", "structure_from": "r²SCAN+rVV10", "calculation": "the electrons' response", "qualified_as": {"electronic permittivity": "on the structure from r²SCAN+rVV10", "refractive index": "on the structure from r²SCAN+rVV10, of the electrons alone, at long wavelengths", "birefringence": "on the structure from r²SCAN+rVV10, of the electrons alone, at long wavelengths; in size"}, "values": {"electronic permittivity": 6.45, "refractive index": 2.54, "birefringence": 0.491}, "details": {"electronic permittivity": "a mean over directions, with 7.25 along a and 4.85 along c of the calculated P-3m1 cell", "refractive index": "a mean over directions, with 2.69 along a and 2.2 along c of the calculated P-3m1 cell"}, "vCPU_hours": 0.5, "longest_run": "Our DFT code, HSE06 DFPT permittivity and Born charges with their ground state (3 atoms, 75 k-points, 600-point k-mesh for the field's response in a reduced basis, 32-point k-mesh for the exact exchange in that response): 1.8 min on 16 vCPUs (Intel Xeon)"}, {"method": "HSE06+D3", "program": "our DFT code", "structure_from": "HSE06+D3", "calculation": "the dielectric response", "qualified_as": {"refractive index": "of the electrons alone, at long wavelengths", "birefringence": "of the electrons alone, at long wavelengths; in size"}, "values": {"static permittivity": 13.3, "electronic permittivity": 6.8, "refractive index": 2.61, "birefringence": 0.385}, "details": {"static permittivity": "a mean over directions, with 17 along a and 6.09 along c of the calculated P-3m1 cell", "electronic permittivity": "a mean over directions, with 7.45 along a and 5.5 along c of the calculated P-3m1 cell", "refractive index": "a mean over directions, with 2.73 along a and 2.34 along c of the calculated P-3m1 cell"}, "vCPU_hours": 0.93, "longest_run": "Our DFT code, HSE06 DFPT permittivity and Born charges with their ground state (3 atoms, 75 k-points, 600-point k-mesh for the field's response in a reduced basis, 48-point k-mesh for the exact exchange in that response): 2.1 min on 16 vCPUs (Intel Xeon)"}, {"method": "HSEsol", "program": "our DFT code", "structure_from": "HSEsol", "calculation": "the dielectric response", "qualified_as": {"refractive index": "of the electrons alone, at long wavelengths", "birefringence": "of the electrons alone, at long wavelengths; in size"}, "values": {"static permittivity": 12.0, "electronic permittivity": 6.0, "refractive index": 2.45, "birefringence": 0.596}, "details": {"static permittivity": "a mean over directions, with 15.8 along a and 4.47 along c of the calculated P-3m1 cell", "electronic permittivity": "a mean over directions, with 6.93 along a and 4.14 along c of the calculated P-3m1 cell", "refractive index": "a mean over directions, with 2.63 along a and 2.04 along c of the calculated P-3m1 cell"}, "vCPU_hours": 1.0, "longest_run": "Our DFT code, HSEsol DFPT permittivity and Born charges with their ground state (3 atoms, 75 k-points, 600-point k-mesh for the field's response in a reduced basis, 32-point k-mesh for the exact exchange in that response): 1.9 min on 16 vCPUs (Intel Xeon)"}, {"method": "PBE0", "program": "our DFT code", "structure_from": "PBE0", "calculation": "the dielectric response", "qualified_as": {"refractive index": "of the electrons alone, at long wavelengths", "birefringence": "of the electrons alone, at long wavelengths; in size"}, "values": {"static permittivity": 10.9, "electronic permittivity": 5.18, "refractive index": 2.28, "birefringence": 0.709}, "details": {"static permittivity": "a mean over directions, with 14.7 along a and 3.36 along c of the calculated P-3m1 cell", "electronic permittivity": "a mean over directions, with 6.19 along a and 3.16 along c of the calculated P-3m1 cell", "refractive index": "a mean over directions, with 2.49 along a and 1.78 along c of the calculated P-3m1 cell"}, "vCPU_hours": 1.1, "longest_run": "Our DFT code, PBE0 DFPT Γ-point phonons with their ground state (3 atoms, 243 k-points): 2.0 min on 16 vCPUs (Intel Xeon)"}, {"method": "r²SCAN+rVV10 with independent particles and HSE06's gap", "program": "our DFT code", "structure_from": "r²SCAN+rVV10", "calculation": "an absorption spectrum", "qualified_as": {"electronic permittivity": "a mean over directions"}, "values": {"electronic permittivity": 6.98}, "vCPU_hours": 0.088, "longest_run": "Our DFT code, HSE06 single point with band energies (3 atoms, 196 k-points, bands at 6 k-points): 16 s on 16 vCPUs (AMD EPYC)", "time_is_shared_with": ["r²SCAN+rVV10 with independent particles and HSE06's gap, at 589 nm", "r²SCAN+rVV10 with independent particles and HSE06's gap, at long wavelengths"]}, {"method": "r²SCAN+rVV10 with independent particles and HSE06's gap, at 589 nm", "program": "our DFT code", "structure_from": "r²SCAN+rVV10", "calculation": "an absorption spectrum", "qualified_as": {"refractive index": "a mean over directions", "birefringence": "in size"}, "values": {"refractive index": 2.84, "birefringence": 0.105}, "vCPU_hours": 0.088, "longest_run": "Our DFT code, HSE06 single point with band energies (3 atoms, 196 k-points, bands at 6 k-points): 16 s on 16 vCPUs (AMD EPYC)", "time_is_shared_with": ["r²SCAN+rVV10 with independent particles and HSE06's gap", "r²SCAN+rVV10 with independent particles and HSE06's gap, at long wavelengths"]}, {"method": "r²SCAN+rVV10 with independent particles and HSE06's gap, at long wavelengths", "program": "our DFT code", "structure_from": "r²SCAN+rVV10", "calculation": "an absorption spectrum", "qualified_as": {"refractive index": "a mean over directions", "birefringence": "in size"}, "values": {"refractive index": 2.64, "birefringence": 0.122}, "vCPU_hours": 0.088, "longest_run": "Our DFT code, HSE06 single point with band energies (3 atoms, 196 k-points, bands at 6 k-points): 16 s on 16 vCPUs (AMD EPYC)", "time_is_shared_with": ["r²SCAN+rVV10 with independent particles and HSE06's gap", "r²SCAN+rVV10 with independent particles and HSE06's gap, at 589 nm"]}, {"method": "r²SCAN0", "program": "our DFT code", "structure_from": "r²SCAN0", "calculation": "the dielectric response", "qualified_as": {"refractive index": "of the electrons alone, at long wavelengths", "birefringence": "of the electrons alone, at long wavelengths; in size"}, "values": {"static permittivity": 11.4, "electronic permittivity": 5.47, "refractive index": 2.34, "birefringence": 0.575}, "details": {"static permittivity": "a mean over directions, with 15.1 along a and 4.08 along c of the calculated P-3m1 cell", "electronic permittivity": "a mean over directions, with 6.32 along a and 3.76 along c of the calculated P-3m1 cell", "refractive index": "a mean over directions, with 2.51 along a and 1.94 along c of the calculated P-3m1 cell"}, "vCPU_hours": 2.9, "longest_run": "Our DFT code, r²SCAN0 DFPT Γ-point phonons with their ground state (3 atoms, 243 k-points): 8.5 min on 16 vCPUs (Intel Xeon)"}, {"method": "r²SCANh", "program": "our DFT code", "structure_from": "r²SCANh", "calculation": "the dielectric response", "qualified_as": {"refractive index": "of the electrons alone, at long wavelengths", "birefringence": "of the electrons alone, at long wavelengths; in size"}, "caution": "Some of these results are doubtful; see the notes after them.", "values": {"static permittivity": 11.9, "electronic permittivity": 5.83, "refractive index": 2.41, "birefringence": 0.594}, "details": {"static permittivity": "a mean over directions, with 15.7 along a and 4.33 along c of the calculated P-3m1 cell", "electronic permittivity": "a mean over directions, with 6.74 along a and 4.01 along c of the calculated P-3m1 cell", "refractive index": "a mean over directions, with 2.6 along a and 2 along c of the calculated P-3m1 cell"}, "vCPU_hours": 1.1, "longest_run": "Our DFT code, r²SCANh DFPT permittivity and Born charges with their ground state (3 atoms, 288 k-points): 1.7 min on 16 vCPUs (Intel Xeon)", "notes_on_the_results": {"notes": ["The field's k-mesh was a little too coarse. So the response is corrected by two thirds of the change that r²SCAN shows from that mesh to a converged one, since HSE06's electronic permittivity changed by about that share in our tests."]}}], "GW and the Bethe–Salpeter equation": [{"method": "r²SCAN+rVV10 with independent particles and G₀W₀'s gap", "program": "our DFT code", "structure_from": "r²SCAN+rVV10", "calculation": "an absorption spectrum", "qualified_as": {"electronic permittivity": "a mean over directions"}, "values": {"electronic permittivity": 6.75}, "vCPU_hours": 0.28, "longest_run": "Our DFT code, G₀W₀@r²SCAN quasiparticle energies with their ground state (3 atoms, 9 k-points, 1,275 bands, 400 eV screening cutoff): 1.9 min on 4 vCPUs (AMD EPYC)", "time_is_shared_with": ["r²SCAN+rVV10 with independent particles and G₀W₀'s gap, at 589 nm", "r²SCAN+rVV10 with independent particles and G₀W₀'s gap, at long wavelengths"]}, {"method": "r²SCAN+rVV10 with independent particles and G₀W₀'s gap, at 589 nm", "program": "our DFT code", "structure_from": "r²SCAN+rVV10", "calculation": "an absorption spectrum", "qualified_as": {"refractive index": "a mean over directions", "birefringence": "in size"}, "notes": ["A shift to G₀W₀'s gap, with no excitons to draw the absorption back down, tends to make the index and its dispersion too low, most where the gap is wide."], "values": {"refractive index": 2.76, "birefringence": 0.111}, "vCPU_hours": 0.28, "longest_run": "Our DFT code, G₀W₀@r²SCAN quasiparticle energies with their ground state (3 atoms, 9 k-points, 1,275 bands, 400 eV screening cutoff): 1.9 min on 4 vCPUs (AMD EPYC)", "time_is_shared_with": ["r²SCAN+rVV10 with independent particles and G₀W₀'s gap", "r²SCAN+rVV10 with independent particles and G₀W₀'s gap, at long wavelengths"]}, {"method": "r²SCAN+rVV10 with independent particles and G₀W₀'s gap, at long wavelengths", "program": "our DFT code", "structure_from": "r²SCAN+rVV10", "calculation": "an absorption spectrum", "qualified_as": {"refractive index": "a mean over directions", "birefringence": "in size"}, "notes": ["A shift to G₀W₀'s gap, with no excitons to draw the absorption back down, tends to make the index and its dispersion too low, most where the gap is wide."], "values": {"refractive index": 2.6, "birefringence": 0.119}, "vCPU_hours": 0.28, "longest_run": "Our DFT code, G₀W₀@r²SCAN quasiparticle energies with their ground state (3 atoms, 9 k-points, 1,275 bands, 400 eV screening cutoff): 1.9 min on 4 vCPUs (AMD EPYC)", "time_is_shared_with": ["r²SCAN+rVV10 with independent particles and G₀W₀'s gap", "r²SCAN+rVV10 with independent particles and G₀W₀'s gap, at 589 nm"]}]}, "notes_on_the_results": {"notes_on_several_methods": [{"methods": ["LDA", "BLYP", "PBE", "PBEsol in our DFT code, on the structure from PBEsol", "revPBE", "RPBE", "PBE+D3", "revPBE+D3", "r²SCAN in our DFT code, on the structure from r²SCAN", "r²SCAN+D3"], "note": "The k-mesh may be coarse for the vibrations. It wasn't refined further, since a small error in their forces would change the static permittivity by under 4%."}, {"methods": ["BLYP", "revPBE", "RPBE", "B3LYP"], "note": "Its relaxation moved far from the starting structure, so its bonding may differ from the real crystal's."}, {"methods": ["BLYP", "PBE", "revPBE", "RPBE", "B3LYP"], "note": "Its layers, chains or molecules are all but unbound in this functional, so its volume probably depends on where the relaxation stopped."}]}}